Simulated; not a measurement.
{"formula": "SiO2", "space_group": "P3_221", "property": "point defect", "of": {"defect": "Sn on Si's site"}, "method": {"name": "r²SCAN supercell at one k-point, searched from several starting structures in PBEsol, relaxed in VASP, given its energies by single points in our DFT code, corrected for its size, and set against HSE06's band edges, with VASP's changes of energy in a larger supercell of 162 atoms", "program": "VASP 6.6.1 for the supercells' structures, with our DFT code for their energies, our DFT code for the band edges and the permittivity, and pydefect 0.10.1 for the correction", "known_error": "This sort of defect wasn't checked systematically, but donors' levels deeper than 0.1 eV were 0.4 eV from measured ones on average, and anion vacancies' 0.6 eV, and localised holes were up to 0.8 eV too deep; formation energies were 0.5 eV off for Schottky and Frenkel pairs, nearly all in halides, and a like calculation of neutral oxygen vacancies was 0.8 eV off; those tests had no larger supercell. All those tests but the oxygen vacancies' had VASP's energies for the supercells, and not our DFT code's. The cells weren't relaxed again in our DFT code, which would usually change the energies only slightly. A capture's relaxation and emission peak are more sensitive to that."}, "notes": ["Charges from +2 to −2 were calculated, in a supercell of 72 atoms whose images lie 9.8 Å apart. There, at one mean-value k-point, away from Γ, VASP relaxed 23 defect structures with PBEsol, and then, with r²SCAN, the best at each charge that the defect held. A relaxation stops, often at its first step in the second functional, once it is predicted to gain under 4 meV more in the first or 8 meV in the second, and that gain is counted. One that runs out of steps may have up to 50 meV left. The size correction (after Kumagai and Oba) uses a static permittivity of 4.4 to 4.6 by axis.", "The remaining notes are on the crystal's structure and ground state.", "The gap in r²SCAN is typically 20 to 30% too narrow, by our tests."], "caution": "Some of these results are doubtful; see the notes after them.", "structure": {"cell": {"a": 4.923, "c": 5.418}, "sites": [["Si", "3a", 0.4693, 0, "2/3"], ["O", "6c", 0.1448, 0.7315, 0.5483]], "relaxed_in": "r²SCAN", "starting_structure": "a measured one from the Crystallography Open Database"}, "values": {"host_band_gap_eV": 7.78, "stable_charges": [1, 0, -1, -2], "transition_levels": [{"charges": "+1/0", "above_valence_band_eV": 0.89, "below_conduction_band_eV": 6.88, "kind": "hole localised at the defect"}, {"charges": "0/-1", "above_valence_band_eV": 6.09, "below_conduction_band_eV": 1.69}, {"charges": "-1/-2", "above_valence_band_eV": 6.24, "below_conduction_band_eV": 1.54}], "formation_energy_with_fermi_level_at_valence_band_top_eV": {"+1": 0.73, "0": 1.62, "-1": 7.71, "-2": 13.95}, "formation_energy_with_fermi_level_in_mid_gap_eV": 1.62, "growth_for_these_energies": {"favours_the_defect": "most", "chemical_potentials_from_elements_at_0_K_eV": {"Sn": 0.0, "Si": -3.46}, "in_equilibrium_with": ["solid SnO₂ from the Materials Project"]}, "unpaired_electrons": {"+1": 1, "0": 0, "-1": 1, "-2": 0}}, "ground_state": {"method": "r²SCAN", "program": "our DFT code", "energy_above_hull_meV_per_atom": 0, "magnetic_order": "none"}, "notes_on_the_results": {"notes": ["Aligned by the mean electrostatic potential, HSE06's valence-band top lies 0.88 eV below r²SCAN's, and its conduction-band bottom 0.30 eV above r²SCAN's, whose gap is 6.60 eV with the supercell's settings. Unless it is said below, a deep level stays put while those edges move, so its depth changes by that edge's shift.", "The formation energies and levels are from single points in our DFT code with r²SCAN, at the same k-point, on the structures that VASP relaxed: the perfect cell's and the defect's at charges of +2, 0, −1 and −2, and also as the trapped hole distorts it. The elements' energies are our DFT code's too, as the chemical potentials are. The structures, the spins, the orbitals that decide which states count, the changes in the larger supercell and the relaxation that follows a capture are VASP's. So are r²SCAN's own gap and band edges above, and the energy by which the perfect crystal traps a carrier, which therefore compares only roughly with the energies here.", "With r²SCAN, VASP also relaxed the states that are stable or nearly so in a larger supercell, of 162 atoms whose images lie 13.8 Å apart, and corrected them likewise. That changed their energies by −0.05 eV at +1 with the hole trapped, −0.04 eV at 0, −0.15 eV at −1 and +0.12 eV at −2. The results include those changes, while the structures, the relaxation that follows a capture and any other state's energy are the first cell's. Counting from the valence-band top, the first cell alone gave (+1/0) at 0.89 eV; (0/−2) at 6.08 eV. A still larger cell might move (0/−1) and (−1/−2) by up to as much again, either way.", "At the level (+1/0) the hole is localised on a single O (one with 1 Si and 1 Sn neighbours). Its energy is taken from the orbital that it empties, in the distorted cell with that orbital filled, since r²SCAN would spread it out, and moves with the valence-band top from r²SCAN to HSE06.", "At a charge of 0, it has 4 O at 1.92 Å, where Si had 4 O at 1.61 Å. At a charge of −1, with one unpaired electron and 83% of the atoms' spin on one Sn and two O, it has 4 O at 2.01 to 2.10 Å, where Si had 4 O at 1.61 Å, and lies 0.4 Å off the site, and 2 O atoms have moved 0.6 to 0.8 Å away from the defect's site. At a charge of −2, it has 4 O at 2.07 to 2.45 Å, where Si had 4 O at 1.61 Å, and lies 0.6 Å off the site, and one O atom has moved 1.5 Å away from the defect's site. At a charge of +1 the defect has the localised hole. 82% of its orbital is on one O, with 9% on another O nearby. The first O's bond to Si, of 1.61 Å, lengthens by 0.09 Å, and its bond to Sn, of 1.93 Å, lengthens by 0.18 Å. The angle between those two bonds opens from 129° to 137°.", "No figures are given for its capture of a hole at a charge of −1, since this study doesn't settle them.", "At a charge of +2 and −2 at least one starting structure didn't settle, or rearranged the whole cell, and is left out.", "By this method a hole also traps itself in the perfect crystal, by 0.68 eV, so no more than the rest of its depth binds it to the defect.", "With the Fermi level at the valence-band top, the formation energy is 3.03 eV at a charge of +2. By these runs that charge is never stable, and in a larger cell the defect may not keep it.", "O₂ is taken as no richer than at 1000 K and 1 bar, and all else is at 0 K. With the Fermi level less than 0.81 eV below the conduction-band bottom its energy is below zero, so it would form until it had pushed the Fermi level back. The supercell's shape and volume were held, and the strain around this Sn reaches its images, so the formation energies may be too high or too low.", "The charge −1 is stable by only 0.07 eV, which is within this method's error, so it may not be stable at all. An electron that might trap itself beside it wasn't sought. Only the nearest neighbours are listed, so longer bonds may be left out. HSE06 often makes so wide a gap too narrow, by a few tenths of an eV or, in the widest, by over 2 eV, so levels may lie further from one edge or both than is given, and one just inside the true gap may be missed. The edges' error also passes into the formation energies of charged states, and of those with a shallow or localised carrier.", "This defect has settled charges or levels only in r²SCAN, so no other functional confirms them."]}, "run_times": {"this_property": ["Our DFT code, r²SCAN single point, 7 runs: from 3 s (9 atoms, 5×5×5 k-mesh) to 29 s (72 atoms, 1 k-point, spin-polarised, charged cell) on 4 vCPUs, summing to 2.0 min.", "Our DFT code, HSE06 single point with band energies (9 atoms, 4×4×4 k-mesh, bands at 3 k-points): 11 s on 16 vCPUs (AMD EPYC).", "Our DFT code, r²SCAN single point with band energies, 2 runs (9 atoms, 180 k-points): 4 s (bands at 4 k-points) and 6 s (bands at 18 k-points) on 4 vCPUs.", "Our DFT code, r²SCAN DFPT Γ-point phonons, permittivity and Born charges with their ground state (9 atoms, 5×5×5 k-mesh, further k-points of its own for the field's response): 11 s on 16 vCPUs (AMD EPYC).", "pydefect, finite-size charge corrections, 33 runs: 2 to 3 s each on 4 vCPUs, summing to 72 s.", "Its runs, timed or not, include those on the perfect crystal, and any on an element, but not those behind its hull of competing phases."]}}